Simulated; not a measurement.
{"formula": "Zn2FeWO6", "space_group": "P1", "property": "infrared spectrum", "method": {"name": "r²SCAN+U (U = 2.5 eV on Fe and 3 eV on W), from the harmonic vibrations at Γ and the Born charges, with those charges from Berry phases, and with the electronic permittivity in HSE06", "program": "dft", "known_error": "In our tests of r²SCAN on 200 measured infrared and Raman lines of 41 crystals, half of the frequencies were within 1.6% and nine in ten within 7%, soft ones worst, but no intensity was compared with a measurement; none of those tests was on a magnet."}, "notes": ["In our tests HSE06's electronic permittivity was 5% below the measured one in MnO, and 7 to 25% below PBEsol+U's in four oxides.", "By symmetry, the optical modes are 27A, seen in both Raman and infrared spectra.", "Only a few kinds of bond are examined in naming a mode's motion, so it may also stretch others.", "The lines are at their harmonic, transverse frequencies. Stability away from Γ wasn't calculated. Intensities are areas, averaged over directions and for a mole of the formula as it's written. A relative one has the largest as 100. Only the main shares of the kinetic energy are given.", "The values leave out spin–orbit coupling.", "The remaining notes are on the crystal's structure and ground state.", "In our tests on oxides, the gap in r²SCAN with a U missed measured ones by 0.5 eV on average, and was about as often too wide as too narrow.", "r²SCAN+U can choose the wrong magnetic order, or give one to a crystal that really has none."], "caution": "Some of these results are doubtful; see the notes after them.", "structure": {"cell": {"a": 5.173, "b": 5.198, "c": 5.505, "alpha": 91.32, "beta": 117.14, "gamma": 119.27}, "sites": [["Zn", "1a", 0, 0, 0], ["Zn", "1a", 0.0673, 0.534, 0.6097], ["Fe", "1a", 0.485, 0.2409, 0.736], ["W", "1a", 0.4946, 0.748, 0.2449], ["O", "1a", 0.0117, 0.6405, 0.9567], ["O", "1a", 0.3155, 0.3617, 0.9542], ["O", "1a", 0.3262, 0.4987, 0.4425], ["O", "1a", 0.5921, 0.9462, 0.965], ["O", "1a", 0.6052, 0.113, 0.4529], ["O", "1a", 0.9393, 0.8259, 0.4436]], "relaxed_in": "r²SCAN+U (U = 2.5 eV on Fe and 3 eV on W)", "starting_structure": "a calculated one from the Alexandria database"}, "values": {"infrared_active_lines": 27, "strongest_line_cm-1": 382, "its_intensity_km_per_mol": 1233, "total_intensity_km_per_mol": 10165, "highest_polar_longitudinal_frequency_cm-1": 837, "lines": [{"frequency_cm-1": 62, "symmetry": "A", "relative_intensity": 7, "raman_active": true, "kinetic_energy": "Zn 85%"}, {"frequency_cm-1": 133, "symmetry": "A", "relative_intensity": 17, "raman_active": true, "kinetic_energy": "Zn 58%, O 30%"}, {"frequency_cm-1": 140, "symmetry": "A", "relative_intensity": 6, "raman_active": true, "kinetic_energy": "Zn 55%, O 35%"}, {"frequency_cm-1": 158, "symmetry": "A", "relative_intensity": 13, "raman_active": true, "kinetic_energy": "Zn 57%, Fe 23%, O 17%"}, {"frequency_cm-1": 168, "symmetry": "A", "relative_intensity": 5, "raman_active": true, "kinetic_energy": "Zn 53%, W 22%"}, {"frequency_cm-1": 172, "symmetry": "A", "relative_intensity": 0, "raman_active": true, "kinetic_energy": "Zn 51%, O 22%, W 18%"}, {"frequency_cm-1": 193, "symmetry": "A", "relative_intensity": 85, "raman_active": true, "kinetic_energy": "Fe 48%, O 40%"}, {"frequency_cm-1": 209, "symmetry": "A", "relative_intensity": 23, "raman_active": true, "kinetic_energy": "Fe 56%, O 26%"}, {"frequency_cm-1": 213, "symmetry": "A", "relative_intensity": 22, "raman_active": true, "kinetic_energy": "O 47%, Fe 42%"}, {"frequency_cm-1": 228, "symmetry": "A", "relative_intensity": 5, "raman_active": true, "kinetic_energy": "O 70%, Zn 15%"}, {"frequency_cm-1": 246, "symmetry": "A", "relative_intensity": 2, "raman_active": true, "kinetic_energy": "O 85%"}, {"frequency_cm-1": 265, "symmetry": "A", "relative_intensity": 23, "raman_active": true, "kinetic_energy": "O 51%, Zn 19%, W 16%"}, {"frequency_cm-1": 268, "symmetry": "A", "relative_intensity": 27, "raman_active": true, "kinetic_energy": "O 43%, W 29%, Zn 18%"}, {"frequency_cm-1": 274, "symmetry": "A", "relative_intensity": 11, "raman_active": true, "kinetic_energy": "W 30%, Fe 27%, O 24%"}, {"frequency_cm-1": 363, "symmetry": "A", "relative_intensity": 79, "raman_active": true, "kinetic_energy": "O 84%", "motion": "stretches Zn–O"}, {"frequency_cm-1": 370, "symmetry": "A", "relative_intensity": 29, "raman_active": true, "kinetic_energy": "O 92%", "motion": "stretches Zn–O"}, {"frequency_cm-1": 382, "symmetry": "A", "relative_intensity": 100, "raman_active": true, "kinetic_energy": "O 87%", "motion": "stretches Zn–O"}, {"frequency_cm-1": 409, "symmetry": "A", "relative_intensity": 0, "raman_active": true, "kinetic_energy": "O 99%"}, {"frequency_cm-1": 469, "symmetry": "A", "relative_intensity": 49, "raman_active": true, "kinetic_energy": "O 96%"}, {"frequency_cm-1": 475, "symmetry": "A", "relative_intensity": 45, "raman_active": true, "kinetic_energy": "O 95%"}, {"frequency_cm-1": 493, "symmetry": "A", "relative_intensity": 64, "raman_active": true, "kinetic_energy": "O 97%"}, {"frequency_cm-1": 571, "symmetry": "A", "relative_intensity": 11, "raman_active": true, "kinetic_energy": "O 94%", "motion": "stretches Zn–O"}, {"frequency_cm-1": 582, "symmetry": "A", "relative_intensity": 16, "raman_active": true, "kinetic_energy": "O 95%", "motion": "stretches Zn–O and W–O"}, {"frequency_cm-1": 615, "symmetry": "A", "relative_intensity": 49, "raman_active": true, "kinetic_energy": "O 98%", "motion": "stretches Zn–O and W–O"}, {"frequency_cm-1": 645, "symmetry": "A", "relative_intensity": 64, "raman_active": true, "kinetic_energy": "O 95%", "motion": "stretches W–O"}, {"frequency_cm-1": 655, "symmetry": "A", "relative_intensity": 57, "raman_active": true, "kinetic_energy": "O 95%", "motion": "stretches W–O"}, {"frequency_cm-1": 814, "symmetry": "A", "relative_intensity": 13, "raman_active": true, "kinetic_energy": "O 100%", "motion": "stretches W–O"}]}, "ground_state": {"method": "r²SCAN+U", "program": "dft", "energy_above_hull_meV_per_atom": 64, "magnetic_order": "antiferromagnetic"}, "notes_on_the_results": {"notes": ["The second strongest line, at 193 cm⁻¹, is 85% as strong as the strongest, so a small error could make them change places.", "The Born charges, as means over directions and each element's atoms, are 2.39 for Zn, 2.61 for Fe, 7.53 for W and −2.48 for O. A line's dipole needn't follow from the mean Born charges, since their principal values run from 1.72 to 2.83 for Zn and from −4.42 to −1.36 for O."]}, "run_times": {"this_property": ["r²SCAN+U finite-difference Γ-point phonons with their ground state (20 atoms, 90 k-points, spin-polarised): 39 min on 16 vCPUs (Intel Xeon).", "r²SCAN+U single point with Berry-phase polarisation, 61 runs (20 atoms, 108 k-points, spin-polarised): 29 s to 1.9 min each on 16 vCPUs, summing to 69 min.", "HSE06 single point (20 atoms, 24 k-points, spin-polarised): 13 min on 16 vCPUs (Intel Xeon).", "HSE06 DFPT permittivity and Born charges with their ground state (20 atoms, 24 k-points, spin-polarised): 32 min on 32 vCPUs (Intel Xeon).", "Together these used 49 vCPU-hours."]}}